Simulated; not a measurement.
{"property": "binding of a point defect to a dislocation", "host": "AlP", "host_structure": "zinc-blende", "dislocation": "30° Shockley partial", "burgers_vector": "1/6⟨112⟩, 2.24 Å long", "line": "⟨110⟩", "glide_plane": "{111}", "core": "P core", "form": "glide set, with its core atoms paired along the line", "defect": "Sb in place of P", "series": ["Substitutes for P, and its vacancy, at the 30° Shockley partial (P core) in AlP, by defect", "Sb in place of P at the dislocations of AlP, by dislocation"], "definition": "The defect's energy in the perfect crystal less that at its best place found at the core, each over the same cell without it, so that a positive value means attraction. The defect is defined by the atoms added and removed, and may take any shape. The main value has the Fermi level at the middle of each method's own gap, and on each side the charge that HSE06 makes stable there, among those found. The cores' own bands keep their filling.", "cell": "A periodic cell of 576 atoms, 15.5 Å long along the line, has two straight dislocations of opposite sign, joined by a ribbon of intrinsic stacking fault. Each lies 19 Å from the nearest other, and the cell was strained to cancel its mean stress, except along the line. The two cores are chemically unlike, and can carry opposite charges, which shifts each one's electrostatic potential. One dislocation takes the defect.", "method": "Plane-wave PAW DFT in our DFT code, at 0 K, with no vibrations or spin–orbit coupling. Every run has a cutoff of 330 eV (the middle of its fade, and below the program's default for many elements) and Gaussian smearing of 0.01 eV. r²SCAN relaxed the structures, at its own lattice. The values in HSE06 and a dielectric-dependent r²SCAN hybrid (13.6% exact exchange, which is 1/ε∞ in r²SCAN) are single points on those. Each supercell's energy follows our DFT code's search for lower electronic states, magnetic ones included. The reference is a perfect supercell of 576 atoms with the same length along the line. Forces are under 0.02 eV/Å, at the k-point (¼, ¼, ¼). Charged cells have Kumagai and Oba's correction, with r²SCAN's static permittivity (a mean of 9.5), and the two cells are aligned by the potential at the atoms farthest from the cores. A charge counts only where our own test finds its carriers bound to the defect, and not spread through the cell or along a core. A carrier that only a hybrid's own relaxation would trap is missed.", "search": "At the core the learned potential PET-MAD made 62 relaxations, from unlike sites and from random leaps. At each charge of the main search another learned potential relaxed 42 starts. DFT relaxed 17 structures: the lowest of those and some sites picked for their strain or bonding, and at other charges its own lowest and some with a bond opened. The perfect crystal was searched likewise, with 4 in DFT.", "known_errors": "This kind of calculation missed its small check against measurements. In Si, r²SCAN binds neutral O 44% and neutral B 90% more strongly than measured, and neutral Au 53% more weakly, though measurements average over sites. A weaker check of sites, mostly against images of nitride alloys, passed with 9 of 10: in eight cases in GaN, AlN and diamond (four from one experiment) r²SCAN puts the solute on the observed side of the core, as its size alone would, and in GaN it picks the dislocation that gathers more Al, but not the one that gathers more Mg. Binding energies in other hosts, and the charge levels, are unchecked. In 15 repeats, a cell with 1.8 times the atoms changed r²SCAN's binding by 0.025 eV (3%) on average, and by up to 0.08 eV (20%) for a charged dopant in GaAs. In 5, a longer line changed it by 0.016 eV (1%) on average. In 29 random cases, two searches from different seeds, one twice as wide and neither with exchanges of atoms, gave main values within 0.05 eV in 25. For a vacancy and an interstitial in SiC they differed by 0.6 and 0.7 eV (19 and 66%). In 6 cases the energy at some charge differed by over 0.1 eV, so the other charges and the levels are less sure. On 67 bindings in 14 semiconductors, r²SCAN in VASP differed by 0.024 eV (2%) on average, and at most by 0.18 eV (43%), for Cu in InP. That leaves out five in which VASP ended in another spin state, and those in which it gave no value. In 58 tests of r²SCAN, PBEsol and RPBE on small cells, these settings gave forces within 0.5% of those at 600 eV with the default cores.", "doubts": ["Some of these results are doubtful; see the notes after them."], "charge": {"at_the_core": 0, "in_the_perfect_crystal": 0}, "binding_energy_eV": {"r²SCAN": 0.48, "HSE06": 0.46, "dielectric-dependent r²SCAN hybrid": 0.47}, "by_charge": {"+2": {"r²SCAN at the core": "changes the other dislocation's bonds, probably by passing carriers to it", "r²SCAN in the perfect crystal": "leaves holes in a band"}, "0": {"r²SCAN at the core": "3 Al + 1 P at 2.56–2.64 Å, 0.0 μB", "r²SCAN in the perfect crystal": "4 Al at 2.58 Å, 0.0 μB", "binding_eV": {"r²SCAN": 0.48, "HSE06": 0.46}}, "−1": {"r²SCAN at the core": "3 Al + 1 P at 2.56–2.65 Å, 1.0 μB", "r²SCAN in the perfect crystal": "not calculated"}, "−2": {"r²SCAN at the core": "3 Al + 1 P at 2.56–2.63 Å, 0.0 μB", "r²SCAN in the perfect crystal": "leaves electrons in a band"}}, "charge_levels": {"about": "Transitions between the charges that count, in eV above the perfect crystal's valence edge, so with no shallow, hydrogen-like ones. HSE06 has only the charges that r²SCAN makes stable, or nearly so, in or near its gap, at the core or in the crystal. The core's are given only within the window in which the clean core stays neutral, as judged by the clean array's bands and by opening a bond to trap two carriers.", "r²SCAN": {"crystal's_gap": 1.92, "in_the_perfect_crystal": "none found", "window": [1.04, 1.38], "at_the_core": {"0/−2": 1.35}, "binding_eV_with_the_Fermi_level_at_the_window's_ends": [0.48]}, "HSE06": {"crystal's_gap": 2.28, "in_the_perfect_crystal": "none found", "window": [1.08, 1.72], "at_the_core": "none found", "binding_eV_with_the_Fermi_level_at_the_window's_ends": [0.46, 0.51]}}, "by_place": {"about": "r²SCAN's binding at each unlike place that it relaxed, with the charge 0 there and in the perfect crystal. It leaves out 1 where the defect didn't hold that charge or the other dislocation changed, which may be lower.", "columns": ["x from the core's middle (Å)", "y", "the clean site's volume (% over the crystal's)", "nearest atoms", "binding (eV)"], "rows": [[-0.2, -0.7, 1.4, "3 Al + 1 P at 2.56–2.64 Å", 0.48], [-0.3, -0.7, 0.6, "3 Al + 1 P at 2.56–2.64 Å", 0.48], [-1.9, 2.6, 6.1, "4 Al at 2.61–2.62 Å", 0.35], [9.4, 8.9, 0.0, "4 Al at 2.58 Å", 0.0, "between the dislocations"], [1.0, -3.9, -5.3, "4 Al at 2.53–2.57 Å", -0.37]]}, "structures_in_r²SCAN": {"about": "Of the main states. Atoms are given in Å from the guest, with z along the line, and at the core y normal to {111}. The crystal's nearest neighbours are 2.37 Å apart. A Löwdin charge depends on its basis, and suits only a comparison of the two places.", "clean_core": {"period_ang": 7.75, "in_7.75_ang_of_line": {"rings_of_3_4_5_or_7_atoms": {"5": 3}, "atoms_without_their_four_usual_neighbours": {"P bonded to 3 Al and 1 P": 2}}, "shortest_and_longest_bonds_ang": {"Al–P": [2.32, 2.46], "P–P": [2.28, 2.28]}, "least_and_greatest_bond_angle_deg": [90, 125]}, "at_the_core": {"ang_from_the_core's_middle": 0.7, "side": "the extra half-plane's (compressed)", "clean_site's_Voronoi_volume_percent_over_the_crystal's": 1.4, "clean_site's_neighbours": {"Al": 3, "P": 1}, "electron's_potential_energy_at_the_clean_site_over_the_far_atoms'_eV": -0.97, "nearest_atoms": "3 Al + 1 P at 2.56–2.64 Å", "ang_off_its_site": 0.1, "host_atoms_that_moved_over_0.3_bonds": 0, "Lowdin_charge_e": 0.17, "moment_added_to_the_cell_muB": 0.0, "atoms": ["Sb 0.00 0.00 0.00", "Al 2.32 1.05 0.29", "P -0.04 -0.02 -2.57", "Al -0.05 -2.53 0.64", "Al -2.21 1.05 1.00", "P -3.35 0.16 -0.90", "Al -2.15 0.98 -2.77", "P 1.13 -3.23 -1.28", "P 3.30 0.13 -1.62", "P 1.81 3.34 -0.10", "Al -0.06 -2.35 -3.08", "P 3.08 0.16 2.37", "P -2.30 -3.11 0.88", "P -1.76 3.34 1.46", "Al 1.99 0.94 -3.44", "P 1.03 -3.01 2.67", "Al -3.38 -2.23 -1.02", "Al 3.29 -2.26 -1.43"]}, "in_the_perfect_crystal": {"nearest_atoms": "4 Al at 2.58 Å", "ang_off_its_site": 0.0, "host_atoms_that_moved_over_0.3_bonds": 0, "Lowdin_charge_e": -0.07, "moment_added_to_the_cell_muB": 0.0, "relaxation_volume_from_the_cell's_pressure_ang3": 14.8, "atoms": ["Sb 0.00 0.00 0.00", "Al -1.22 0.86 2.10", "Al -1.22 0.86 -2.10", "Al 2.43 0.86 0.00", "Al 0.00 -2.58 0.00", "P 0.00 0.00 3.92", "P 0.00 0.00 -3.92", "P 3.41 0.00 1.97", "P 1.14 -3.21 1.97", "P 3.41 0.00 -1.97", "P -2.27 -3.21 0.00", "P 1.14 -3.21 -1.97", "P 2.27 3.22 0.00", "P -3.41 0.00 -1.97", "P -3.41 0.00 1.97", "P -1.14 3.22 1.97", "P -1.14 3.22 -1.97"]}}, "notes_on_the_results": {"doubts": ["In r²SCAN the clean cell would itself take up charge at that Fermi level, so the neutral line isn't the true reference there."]}, "run_times": ["r²SCAN relaxation of the host alone in the dipole's cell, with a search for lower electronic states, in our DFT code (576 atoms): 26 s on one H100.", "a search of a defect's sites and shapes, with the learned potential PET-MAD, 2 runs (576 atoms): 196 to 273 s each on 16 vCPUs (AMD EPYC 9755).", "r²SCAN relaxation of the defect in the dipole's cell, with a search for lower electronic states, in our DFT code, 17 runs (576 atoms): 24 to 67 s each on one H100.", "relaxations with a learned potential, and not DFT, 7 runs (576 atoms): 3 to 8 s each on one shared H100.", "r²SCAN relaxation of the host after the guest has left, in the dipole's cell, with a search for lower electronic states, in our DFT code, 2 runs (576 atoms): 37 to 125 s each on one H100.", "HSE06 single point of the defect in the dipole's cell, with a search for lower electronic states, in our DFT code, 3 runs (576 atoms): 47 to 52 s each on one H100.", "HSE06 single point of the host alone in the dipole's cell, with a search for lower electronic states, in our DFT code (576 atoms): 45 s on one H100.", "r²SCAN relaxation of carriers that the clean core traps, in the dipole's cell, with a search for lower electronic states, in our DFT code, 2 runs (576 atoms): 28 to 35 s each on one H100.", "HSE06 single point of carriers that the clean core traps, in the dipole's cell, with a search for lower electronic states, in our DFT code (576 atoms): 48 s on one H100.", "dielectric-dependent r²SCAN hybrid single point of the defect in the dipole's cell, with a search for lower electronic states, in our DFT code (576 atoms): 68 s on one H100.", "dielectric-dependent r²SCAN hybrid single point of the host alone in the dipole's cell, with a search for lower electronic states, in our DFT code (576 atoms): 65 s on one H100.", "r²SCAN relaxation of the host alone in the perfect supercell, with a search for lower electronic states, in our DFT code (576 atoms): 24 s on one H100.", "r²SCAN relaxation of the defect in the perfect supercell, with a search for lower electronic states, in our DFT code, 4 runs (576 atoms): 24 to 58 s each on one H100.", "HSE06 single point of the defect in the perfect supercell, with a search for lower electronic states, in our DFT code (576 atoms): 56 s on one H100.", "HSE06 single point of the host alone in the perfect supercell, with a search for lower electronic states, in our DFT code (576 atoms): 44 s on one H100.", "dielectric-dependent r²SCAN hybrid single point of the defect in the perfect supercell, with a search for lower electronic states, in our DFT code (576 atoms): 67 s on one H100.", "dielectric-dependent r²SCAN hybrid single point of the host alone in the perfect supercell, with a search for lower electronic states, in our DFT code (576 atoms): 68 s on one H100."]}